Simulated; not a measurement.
{"formula": "Ti2NbGa3", "space_group": "Cmmm", "property": "electric field gradients and quadrupole couplings", "method": {"name": "r²SCAN", "program": "dft", "known_error": "In our tests on 74 crystals, 83 quadrupole couplings of various elements lay typically 10% from the measured ones, and within 25% four times in five, though small ones can be far off."}, "notes": ["The gradients are for atoms at rest. Vzz is the tensor's principal value of largest size. A coupling is the size of eQVzz/h, for the isotope's tabulated quadrupole moment Q (Stone, IAEA, INDC(NDS)-0833, 2021). A site's number counts its element's sites in the structure's order."], "caution": "Some of these results are doubtful; see the notes after them.", "values": {"sites": {"Ti": {"Vzz_1e21_V_per_m2": 3.23, "asymmetry": 0.0, "isotope": "49Ti", "quadrupole_coupling_size_MHz": 19.3, "highest_NQR_line_MHz": 4.13}, "Nb": {"Vzz_1e21_V_per_m2": 4.57, "asymmetry": 0.15, "isotope": "93Nb", "quadrupole_coupling_size_MHz": 35.3, "highest_NQR_line_MHz": 5.88}, "Ga1": {"Vzz_1e21_V_per_m2": -8.92, "asymmetry": 0.17, "Vzz_axis": "along c", "isotope": "69Ga", "quadrupole_coupling_size_MHz": 36.9, "highest_NQR_line_MHz": 18.5}, "Ga2": {"Vzz_1e21_V_per_m2": -8.74, "asymmetry": 0.08, "Vzz_axis": "along c", "isotope": "69Ga", "quadrupole_coupling_size_MHz": 36.1, "highest_NQR_line_MHz": 18.1}}}, "structure": {"cell": {"a": 3.965, "b": 11.907, "c": 3.989}, "sites": [["Ti", "4i", 0, 0.3332, 0], ["Nb", "2a", 0, 0, 0], ["Ga", "2c", 0.5, 0, 0.5], ["Ga", "4j", 0, 0.1691, 0.5]], "relaxed_in": "r²SCAN", "starting_structure": "a calculated one from the Alexandria database"}, "ground_state": {"method": "r²SCAN", "program": "dft", "energy_above_hull_meV_per_atom": 26, "magnetic_order": "none"}, "notes_on_the_results": {"notes": ["By Löwdin's projections, Ga1's p orbital along the axis of Vzz holds 0.95 electrons, and the two across it 0.73 each on average; Ga2's p orbital along the axis of Vzz holds 0.98 electrons, and the two across it 0.75 each on average. These counts move charge from anions to cations, so they compare only between sites with like neighbours, and to about 0.03 electron. In our tests such counts followed large changes of a gradient, but not always those of about 10%.", "At Ti and Nb, a coarser mesh of k-points may change the gradient by up to a quarter, or by 0.04 × 10²¹ V/m² where it is small."]}, "run_times": {"this_property": ["r²SCAN single point with electric field gradients (6 atoms, 4,200 k-points): 14 s on 16 vCPUs (AMD EPYC).", "r²SCAN single point with electric field gradients (6 atoms, 1,920 k-points): 30 s on 4 vCPUs (AMD EPYC).", "r²SCAN single point (6 atoms, 972 k-points): 19 s on 4 vCPUs (AMD EPYC).", "Together these used 7.0 vCPU-minutes."]}}